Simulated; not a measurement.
{"molecule": "RuI(CO)2", "what": "The cross section and rate for the ionisation of dicarbonyliodoruthenium by electrons, with its polarisability, in the gas", "formula": "C2IO2Ru", "ligands": {"CO": "carbonyl"}, "about": "Each species is calculated as one molecule in vacuum, in its lowest form found. Molecules are chosen to fill series, and some have never been made.", "series": ["The ions of MI(CO)2, in the gas", "The ions of Ru(CO)2X, in the gas", "The ions of RuIₙ(CO)2, in the gas", "The ions of RuI(CO)ₙ, in the gas"], "method": {"structure": "The lowest form found of the neutral, a doublet, from starts that the learned potential OrbMol-v2 proposed. It was relaxed in ωB97X-D3(BJ), in PySCF.", "cross_section": "The binary-encounter-Bethe (BEB) model of Kim and Rudd (Phys. Rev. A 50, 3954), a formula with no fitted constant, on the binding and kinetic energies of Hartree–Fock orbitals from PySCF 2.15.1. Those are in def2-TZVP. The level with the largest share (91%) of the orbital that ωB97X-D3(BJ)'s ion lacks is moved to ωB97M-V's vertical ionisation energy, as is any that lies above that, and the others keep Hartree–Fock's energies, which are often too deep. The rates depend strongly on those levels, so they're rougher than the peak. It's the total over all the ions that a collision gives, but leaves out excitation followed by autoionisation. Orbitals of like energies are listed together. Atoms beyond Ne have that basis uncontracted, and SBKJC core potentials, after Huo and Kim (Chem. Phys. Lett. 319, 576). Ionisation from those cores is left out.", "on_G₀W₀'s_levels": "The same sum, on ωB97X-D3(BJ)'s orbitals in that basis, with their binding energies from PySCF's G₀W₀ (density-fitted, by analytic continuation), and with no level moved. Each estimates a band of the photoelectron spectrum, without spin–orbit coupling, though beyond about 20 eV a real band often breaks up into satellites. Levels that DFT puts deeper than 40 eV only keep DFT's energies, and are marked so. A level's make-up is Löwdin's, in the free atoms' orbitals. Each spin has levels of its own, which only roughly stand for the ion's multiplets.", "dipole_and_polarisability": "ωB97M-V without its VV10 term, in PySCF, with all electrons in x2c-TZVPPall and diffuse functions. The polarisability is the electronic part alone, from the dipole in small static fields."}, "checks_against_measurements": ["On 1 measured peak cross section of a transition metal's compound, BEB on Hartree–Fock's levels is off by 0.30 Å² (2.0%), but that is too few to judge. BEB on G₀W₀'s levels is off by 9.7%.", "The rates, and the cross sections away from the peak, aren't checked.", "On 23 measured first photoelectron bands of transition metals' compounds (mostly closed shells), G₀W₀ is off by a mean of 0.25 eV (2.6%) and at most 0.7 eV, which passes the limit of 5% that was set beforehand. Their deeper levels aren't checked.", "On 16 measured polarisabilities (of hydrides, halides, three metallocenes and OsO4), ωB97M-V is off by a mean of 0.31 Å³ (3.6%), which passes the limit of 6% that was set beforehand, as do its trends. It had no case like this one, so this counts as unchecked."], "vertical_ionisation_energy_eV": {"ωB97M-V": 8.76, "PBE0-D3(BJ)": 8.76, "r²SCAN-D4": 8.74, "B2GP-PLYP-D3(BJ)": 8.85, "CCSD(T)": 8.81}, "Hartree–Fock_orbitals_[binding_eV,kinetic_eV,electrons]": [[9.2, 20.2, 1, "moved to the ionisation energy"], [9.3, 17.9, 3], [10.5, 19.6, 2], [12.0, 64.9, 1], [12.3, 58.3, 2], [12.5, 52.8, 1], [12.6, 65.5, 1], [12.7, 58.8, 1], [13.4, 58.9, 1], [17.8, 55.2, 2], [18.4, 52.1, 6], [18.7, 53.4, 2], [19.2, 51.2, 2], [22.6, 69.9, 2], [22.8, 55.8, 2], [23.4, 22.4, 2], [41.8, 77.6, 4], [59.3, 60.6, 1], [60.8, 59.3, 2], [62.4, 59.6, 3], [88.7, 37.1, 2], [310.6, 436.1, 4], [562.8, 794.4, 4]], "BEB_cross_section_Å²": {"10 eV": 0.379, "12 eV": 1.5, "15 eV": 3.53, "20 eV": 6.37, "30 eV": 10.7, "50 eV": 14.0, "70 eV": 14.7, "100 eV": 14.3, "200 eV": 11.6, "500 eV": 6.92, "1000 eV": 4.24}, "its_peak": {"eV": 74, "Å²": 14.7}, "BEB_rate_coefficient_for_Maxwellian_electrons_m³_per_s": {"kT = 2 eV": {"value": 7e-16, "with_the_methods'_highest_and_lowest_ionisation_energies": [6.9e-16, 7.1e-16]}, "kT = 3 eV": {"value": 4.7e-15, "with_the_methods'_highest_and_lowest_ionisation_energies": [4.6e-15, 4.7e-15]}, "kT = 5 eV": {"value": 2.5e-14, "with_the_methods'_highest_and_lowest_ionisation_energies": [2.5e-14, 2.5e-14]}, "kT = 10 eV": {"value": 1.1e-13, "with_the_methods'_highest_and_lowest_ionisation_energies": [1.1e-13, 1.1e-13]}}, "on_G₀W₀'s_levels": {"G₀W₀_levels_[binding_eV,kinetic_eV,electrons,make-up]": [[8.9, 25.5, 2, "78% I 5p"], [9.1, 22.1, 2, "81% I 5p"], [10.0, 30.5, 1, "57% I 5p, 26% Ru 4d"], [10.1, 64.2, 1, "85% Ru 4d"], [10.2, 23.2, 1, "75% I 5p"], [10.5, 51.0, 2, "64% Ru 4d, 20% I 5p"], [10.5, 65.0, 1, "86% Ru 4d"], [10.9, 53.4, 1, "73% Ru 4d"], [11.2, 49.6, 1, "59% Ru 4d, 23% I 5p"], [11.5, 52.9, 1, "64% Ru 4d"], [16.3, 55.1, 5, "54% O 2p, 25% C 2p"], [16.5, 54.4, 5, "51% O 2p, 28% C 2p"], [16.9, 51.4, 2, "50% O 2p, 33% C 2p"], [19.6, 66.5, 4, "42% O 2p, 25% C 2s"], [20.4, 12.0, 2, "89% I 5s"], [35.4, 78.8, 4, "57% O 2s"], [53.8, 60.3, 2, "99% Ru 4p", "DFT's"], [54.8, 60.0, 4, "98% Ru 4p", "DFT's"], [77.9, 37.4, 2, "95% Ru 4s", "DFT's"], [283.8, 435.4, 4, "99% C 1s", "DFT's"], [525.8, 793.7, 4, "100% O 1s", "DFT's"]], "BEB_cross_section_Å²": {"10 eV": 0.408, "12 eV": 1.87, "15 eV": 4.15, "20 eV": 7.56, "30 eV": 12.5, "50 eV": 16.3, "70 eV": 17.0, "100 eV": 16.5, "200 eV": 13.2, "500 eV": 7.87, "1000 eV": 4.8}, "its_peak": {"eV": 72, "Å²": 17.0}, "BEB_rate_coefficient_for_Maxwellian_electrons_m³_per_s": {"kT = 2 eV": 8.4e-16, "kT = 3 eV": 5.6e-15, "kT = 5 eV": 3e-14, "kT = 10 eV": 1.3e-13}, "agreement": "Its first level, at 8.82 eV, is 1% below ωB97M-V's vertical ionisation energy without its spin–orbit shift. Its peak is 16% above that on Hartree–Fock's levels, and its rate at kT = 3 eV is 19% above theirs."}, "in_ωB97M-V": {"dipole_moment_D": 2.57, "mean_polarisability_Å³": 15.8}, "atoms_in_ωB97X-D3(BJ)_Å": "Ru 0.000 0.000 0.000; I 0.119 0.689 -2.469; C -0.552 -0.351 1.768; O -0.886 -0.563 2.836; C 1.645 -0.639 0.461; O 2.680 -1.034 0.727", "run_times": ["ωB97X-D3(BJ) relaxations of a neutral species, with its vibrations, and its single points in four functionals and with spin–orbit coupling, and its ions at that structure, its Hartree–Fock orbitals and its dipole in small fields, in PySCF (6 atoms): 1,487 s on 8 vCPUs (Intel Xeon).", "ωB97X-D3(BJ) single points of a neutral and its cation, with the neutral's Hartree–Fock orbitals and G0W0 levels, in PySCF (6 atoms): 186 s on 4 vCPUs (Intel Xeon)."]}